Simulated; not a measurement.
{"formula": "CdPtGeO5", "space_group": "C2/c", "property": "point defect", "of": {"defect": "O vacancy", "site": ["O", "8f", 0.1149, 0.2054, 0.6159]}, "method": {"name": "HSE06 supercell at one k-point, with the atoms held where r²SCAN left them after a search in PBEsol, and corrected for its size", "program": "VASP 6.6.1, with our DFT code for the band gap and the permittivities, and pydefect 0.10.1 for the correction", "known_error": "Seven anion vacancies' levels were 0.5 eV from measured ones on average."}, "notes": ["The remaining notes are on the crystal's structure and ground state.", "The gap of an oxide of Zn, Cd, In or tetravalent Sn in r²SCAN is often half the real one."], "caution": "Some of these results are doubtful; see the notes after them.", "values": {"host_band_gap_eV": 2.36, "stable_charges": [0, -1, -2], "further_charges_may_be_stable": true, "transition_levels": [{"charges": "0/-1", "above_valence_band_eV": 1.55, "below_conduction_band_eV": 0.81}, {"charges": "-1/-2", "above_valence_band_eV": 2.35, "below_conduction_band_eV": 0.01}]}, "structure": {"cell": {"a": 6.69, "b": 8.858, "c": 7.206, "beta": 114.86}, "sites": [["Cd", "4e", 0, 0.3355, 0.25], ["Pt", "4a", 0, 0, 0], ["Ge", "4e", 0, 0.6848, 0.25], ["O", "4e", 0, 0.0933, 0.25], ["O", "8f", 0.1149, 0.2054, 0.6159], ["O", "8f", 0.1835, 0.4458, 0.9252]], "relaxed_in": "r²SCAN", "starting_structure": "a calculated one from the Alexandria database"}, "ground_state": {"method": "r²SCAN", "program": "our DFT code", "energy_above_hull_meV_per_atom": 38, "magnetic_order": "none"}, "notes_on_the_results": {"notes": ["Charges from +2 to −2 were calculated, in a supercell of 80 atoms whose images lie 10.1 Å apart. There, at one mean-value k-point, away from Γ, VASP relaxed 14 defect structures with PBEsol, and then, with r²SCAN, the best at each charge that the defect held. A relaxation stops, often at its first step in the second functional, once it is predicted to gain under 4 meV more in the first or 8 meV in the second, and that gain is counted. One that runs out of steps may have up to 50 meV left. The size correction (after Kumagai and Oba) uses a static permittivity of 9.5 to 16.1 by axis. Of three sites it is on the one that is lowest at a charge of +2, by 0.06 and 0.19 eV in PBEsol. Its other charges were started only there, and on another site its levels may differ.", "VASP then ran HSE06 on three of the defect's structures and on the perfect cell, with the atoms held. Those are the states that were stable in r²SCAN or might become so, and the hybrid hasn't tested any other charge. The valence-band top is the perfect cell's highest level, moved by r²SCAN's step from its k-point to the true top, and the gap of 2.4 eV is HSE06's by our DFT code. These values leave out spin–orbit coupling, which widens the ground state's gap by 0.07 eV.", "As the Fermi level rises through the gap, the defect's charge goes from 0 to −1, then −2. (0/−1) lies 1.55 eV above the valence-band top and 0.81 eV below the conduction-band bottom. (−1/−2) lies 2.35 eV above the valence-band top and 0.01 eV below the conduction-band bottom. No positive state was found to be stable in the gap.", "Counting from the valence-band top, the study from r²SCAN's energies, in the same gap, has (0/−1) at 1.61 eV; (−1/−2) at 2.22 eV.", "At a charge of 0, its nearest Ge (at first 1.76 Å away) moves about 0.35 Å inwards, and its nearest Pt (at first 2.01 Å away) moves about 0.25 Å inwards. At a charge of −1, with one unpaired electron and 55% of the atoms' spin on one Pt, its nearest Ge (at first 1.76 Å away) moves about 0.35 Å inwards, and its nearest Pt (at first 2.01 Å away) moves about 0.2 Å inwards. At a charge of −2, its nearest Ge (at first 1.76 Å away) moves about 0.4 Å inwards, and its nearest Pt (at first 2.01 Å away) moves about 0.2 Å inwards.", "At a charge of −2, HSE06 leaves a force of 0.7 eV/Å, net of any in the perfect cell, on an atom, so that state might gain up to some tenths of an eV by relaxing.", "That near the conduction-band bottom, and at so high a charge, (−1/−2) may not lie in the gap at all, given the error of the correction for the cell's size.", "The study in r²SCAN has these doubts, which the hybrid hasn't tested. At a charge of +2, the Ge that has lost its O may regain a fourth bond by sharing an anion from nearby. Two thirds of such vacancies relaxed to that form in our runs, but no starting structure had it, and this one may have missed it. Of eight that missed it and were repeated in a larger supercell, two reached it there, in zircon-type YVO₄ and ScVO₄, and their energies fell by 1.7 and 1.0 eV. So here the energy at +2 may be too high, and a level too low or missing.", "In the study in r²SCAN, the last electron at a charge of −2 is bound hardly more deeply, if at all, than one that traps itself in the perfect crystal, which gains 0.24 eV with its self-interaction avoided. So it may belong or pass to the host, and that charge may not be stable."]}, "run_times": {"this_property": ["Our DFT code, r²SCAN single point (16 atoms, 48 k-points): 11 s on 4 vCPUs (Intel Xeon).", "Our DFT code, HSE06 single point with band energies (16 atoms, 84 k-points, bands at 4 k-points): 83 s on 16 vCPUs (AMD EPYC).", "Our DFT code, r²SCAN single point with band energies (16 atoms, 120 k-points, bands at 4 k-points): 18 s on 4 vCPUs (Intel Xeon).", "Our DFT code, r²SCAN DFPT Γ-point phonons, permittivity and Born charges with their ground state (16 atoms, 144 k-points, further k-points of its own for the field's response): 2.0 min on 16 vCPUs (AMD EPYC).", "pydefect, finite-size charge corrections, 15 runs: 2 to 3 s each on 4 vCPUs, summing to 33 s.", "Its runs, timed or not, include those on the perfect crystal, and the semilocal search for the defect's structures."]}}